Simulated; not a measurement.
{"formula": "La2YSn2", "space_group": "P4/mbm", "property": "Mössbauer parameters", "of": {"nucleus": "119Sn"}, "method": {"name": "r²SCAN", "program": "dft", "known_error": "In our tests its isomer shifts missed 27 measured ones by 0.12 mm/s on average, and its splittings were typically a quarter off, and too large for tin(II)."}, "notes": ["The parameters are for atoms at rest. Velocities are for the γ ray of 23.87 keV. The splitting has the sign of eQVzz, for the excited level's tabulated quadrupole moment Q of −132 mb (Stone, IAEA, INDC(NDS)-0833, 2021).", "The hyperfine field rests on the calculated magnetic order, leaves out its orbital and dipolar parts, and isn't given as a value. At Sb in Pd₂MnSb it was 15% too large (Phys. Rev. C 13, OSTI 7362589).", "The isomer shift is against CaSnO₃ or SnO₂, from the density at the nucleus by a straight line that is fitted to the measured shifts of 27 sites. How well it ranks similar crystals hasn't been tested.", "Spin–orbit coupling is left out, which can move the gradients at and beside Sn. In our tests it moved some heavy elements' by next to nothing, and Bi's in Bi₂Se₃ by over half.", "The gradients are those of the magnetic state, whose order, uneven filling of the orbitals or slight distortion can give a site a gradient or an asymmetry that the structure's symmetry forbids."], "caution": "The crystal's structure or ground state is in some doubt; see the notes after the results.", "values": {"sites": {"Sn": {"isomer_shift_mm_per_s": 1.85, "quadrupole_splitting_mm_per_s": -1.32, "Vzz_1e21_V_per_m2": 15.9, "asymmetry": 0.05, "Vzz_axis": "at right angles to c (towards a neighbouring Sn)", "contact_hyperfine_field_T": null}}}, "structure": {"cell": {"a": 8.236, "c": 4.733}, "sites": [["La", "4g", 0.1723, 0.6723, 0], ["Y", "2b", 0, 0, 0.5], ["Sn", "4h", 0.3712, 0.8712, 0.5]], "relaxed_in": "r²SCAN", "starting_structure": "a calculated one from the Alexandria database"}, "ground_state": {"method": "r²SCAN", "program": "dft", "energy_above_hull_meV_per_atom": 25, "magnetic_order": "ferromagnetic"}, "notes_on_the_results": {"notes": ["At Sn the calculation gives a contact hyperfine field of −3.2 T, counted as positive along the crystal's net spin moment.", "By Löwdin's projections, Sn's valence shell holds 1.36 s and 3.14 p electrons, of which the p orbital along the axis of Vzz holds 0.89 electrons, and the two across it 1.13 each on average. These counts move charge from anions to cations, so they compare only between sites with like neighbours, and to about 0.03 electron. In our tests such counts followed large changes of a gradient, but not always those of about 10%. In a few test crystals an s electron was worth about +3.6 mm/s of shift, and a p electron −0.4.", "The remaining notes are on the crystal's structure and ground state.", "DFT often gives a metal weak moments that the real one lacks, so this one's may not be real."]}, "run_times": {"this_property": ["r²SCAN single point with electric field gradients, 2 runs (10 atoms, spin-polarised): 40 s (576 k-points) and 68 s (1,176 k-points) on 16 vCPUs (AMD EPYC).", "r²SCAN single point (10 atoms, 252 k-points, spin-polarised): 42 s on 16 vCPUs (AMD EPYC).", "Together these used 40 vCPU-minutes."]}}